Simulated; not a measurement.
{"formula": "(ClO2)NbF6", "space_group": "Pmmn", "property": "effective masses", "method": {"name": "r²SCAN+rVV10 without spin–orbit coupling or phonons, as the bare bands' conductivity masses, averaged over each edge's carriers at 300 K", "program": "The DFT code and BoltzTraP2 26.3.1"}, "notes": ["A carrier's mass is the harmonic mean over directions.", "The distance to the next band is the least at one k-point, among the states within 0.1 eV of the edge.", "Coordinates of k are in the reciprocal axes of the conventional cell.", "The remaining notes are on the crystal's structure and ground state.", "In a wide-gap oxide of Ti, V, Nb, Ta, Mo or W, the gap in r²SCAN+rVV10 is typically 0 to 15% below the measured edge of absorption, by our tests."], "structure": {"origin_choice": 2, "cell": {"a": 7.01, "b": 7.129, "c": 5.702}, "sites": [["Nb", "2a", 0.25, 0.25, 0.009], ["Cl", "2b", 0.25, 0.75, 0.372], ["O", "4e", 0.25, 0.5806, 0.5008], ["F", "4e", 0.25, -0.0157, 0.0038], ["F", "4f", 0.055, 0.25, 0.2327], ["F", "4f", 0.0643, 0.25, 0.7535]], "relaxed_in": "r²SCAN+rVV10", "starting_structure": "a calculated one, made by putting other elements into a structure from the Materials Project or the Crystallography Open Database and relaxing it with the learned potential PET-OMat"}, "values": {"electron_mass_mₑ": 8.8, "electron_masses_by_direction_mₑ": {"along a": 3.4, "along c": 42, "along b": 46}, "electron_density_of_states_mass_mₑ": 17, "effective_density_of_conduction_states_at_300_K_per_cm3": 1.8e+21, "conduction_bottom_at": "near k = (0.47, 0, 0.5)", "distance_to_the_next_conduction_band_eV": 0.0, "hole_mass_mₑ": 3.7, "hole_masses_by_direction_mₑ": {"along a": 1.5, "along c": 10, "along b": 22}, "hole_density_of_states_mass_mₑ": 8.2, "effective_density_of_valence_states_at_300_K_per_cm3": 5.9e+20, "valence_top_at": "zone-boundary point k = (0.5, 0.5, 0)", "distance_to_the_next_valence_band_eV": 0.0}, "ground_state": {"method": "r²SCAN+rVV10", "program": "dft", "energy_above_hull_meV_per_atom": 0, "magnetic_order": "none"}, "notes_on_the_results": {"notes": ["Two bands meet at the valence top, to within 5 meV."], "on_the_method": {"known_error": "We have no test on crystals of molecules or on bands as narrow as its electrons' and holes', whose masses depend strongly on the functional, and whose real carriers often hop as small polarons."}}, "run_times": {"this_property": ["r²SCAN+rVV10 single point with band energies, 5 runs (20 atoms, 36 k-points): from 7 s (bands at 42 k-points) to 27 s (bands at 251 k-points) on 16 vCPUs (Intel Xeon), summing to 95 s.", "r²SCAN+rVV10 single point with band energies (20 atoms, 36 k-points, bands at 1 k-point): 19 s on 4 vCPUs (Intel Xeon).", "BoltzTraP2, band interpolation and Boltzmann transport (20 atoms, 12 bands, 505 irreducible k-points): 7 s on 4 vCPUs (Intel Xeon).", "Together these used 27 vCPU-minutes."]}}